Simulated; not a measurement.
{"formula": "TmCoC", "space_group": "P4_2/mmc", "property": "Bader charges", "method": {"name": "r²SCAN, with Bader's analysis of the density", "program": "our DFT code", "known_error": "In our tests on ten compounds of lanthanides with 4f in the core, our DFT code's charge on the lanthanide was 0.03 to 0.08 e higher than VASP's, and no other element's differed by more."}, "notes": ["A Bader charge is not an oxidation state: in a salt it's usually smaller, and in an alloy it also counts how the atoms share the space.", "Our own script averages the atoms' charges, and gives any maximum of the density on a bond between two like atoms of a non-metal or metalloid to those atoms.", "Electrons between the atoms, as in an electride, count as an atom's unless the density has a maximum there.", "The remaining notes are on the crystal's structure and ground state.", "Tm is calculated as trivalent, with its 4f electrons held in the core, so their moment and levels are left out. Its PAW file is pslibrary's, regenerated with an added f projector that was set by agreement with VASP.", "r²SCAN can give a metal moments that are too large, or that the real one lacks, and can choose the wrong order."], "structure": {"cell": {"a": 3.605, "c": 6.714}, "sites": [["Tm", "2e", 0, 0, 0.25], ["Co", "2b", 0.5, 0.5, 0], ["C", "2c", 0, 0.5, 0]], "relaxed_in": "r²SCAN", "starting_structure": "a calculated one from the Materials Project"}, "values": {"mean_charges_e": {"Tm": 1.75, "Co": -0.06, "C": -1.69}, "mean_basin_volumes_Å3": {"Tm": 14.2, "Co": 16.2, "C": 13.2}}, "ground_state": {"method": "r²SCAN", "program": "our DFT code", "energy_above_hull_meV_per_atom": 0, "magnetic_order_without_4f_moments": "antiferromagnetic"}, "run_times": {"this_property": ["Our DFT code, r²SCAN single point with Bader charges (24 atoms, 245 k-points, spin-polarised): 36 s on 16 vCPUs (AMD EPYC)."]}}